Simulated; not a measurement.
{"series": "Exchange of hydroxide, oxide or water for H₃PO₄, to give Hf(IV) with 2 × phosphate, at a net charge of q", "what_changes": "the net charge q, by protons", "about": "These values are gathered from the members' own records, and the series may have further members that aren't given here. A pair of members is compared in the methods that have both. The methods disagree on it if two put it in opposite orders, each by more than any stated margin, and it's otherwise too close to tell if one is within that margin. Signs are counted likewise. A percentage is null where the mean size is within the margin. Agreement between methods doesn't show that they're right.", "quantities": [{"quantity": "log₁₀ K of exchange, with 12 outer waters", "methods_and_checks": ["Single points in def2-TZVPD and SMD water, with any CCSD(T) in a local approximation (DLPNO) and near its basis limit, on B3LYP-D4's structures and vibrations of the lowest forms that a learned potential proposed, at 25 °C. Any CCSD(T) has ωB97M-V's outer waters. All methods share their arrangements, which scatter by about 6 kJ/mol a solute, so small differences between members may be chance. We found too few measured constants of this sort to check it. As a rough guide, this is the check of our binding constants. Against 553 binding constants that were measured, or follow from measured constants, ωB97M-V's values with 12 outer waters were 2.5 powers of ten off on average (50% of their mean size), with a mean error of +1.8."], "members": [{"member": "q = +2", "note": "[Hf(HPO₄)(H₂O)₆]²⁺ + H₃PO₄ ⇌ [Hf(H₂PO₄)₂(H₂O)₆]²⁺.", "ωB97M-V": 1.3, "PBE0-D3(BJ)": -0.8, "r²SCAN-D4": -1.1}, {"member": "q = 0", "note": "[Hf(HPO₄)(OH)₂(H₂O)₃] + H₃PO₄ ⇌ [Hf(HPO₄)(H₂PO₄)(OH)(H₂O)₃] + H₂O.", "ωB97M-V": 5.9, "PBE0-D3(BJ)": 4.5, "r²SCAN-D4": 3.0}, {"member": "q = −2", "note": "[Hf(HPO₄)(OH)₄(H₂O)]²⁻ + H₃PO₄ ⇌ [Hf(HPO₄)(H₂PO₄)(OH)₃(H₂O)]²⁻ + H₂O.", "ωB97M-V": 6.4, "PBE0-D3(BJ)": 5.9, "r²SCAN-D4": 4.4}], "agreement": {"margin": 0.5, "all methods": {"on_each_member's_sign": {"agree": 2, "disagree": 1}, "on_each_pair's_order": {"agree": 2, "disagree": 0, "too_close_to_tell": 1}}, "PBE0-D3(BJ) against ωB97M-V": {"on_each_member's_sign": {"agree": 2, "disagree": 1}, "on_each_pair's_order": {"agree": 2, "disagree": 0, "too_close_to_tell": 1}, "mean_difference": -1.33, "mean_absolute_difference_as_percent_of_the_mean_size": 29.4, "mean_absolute_difference_in_changes_between_members_as_percent_of_their_mean_size": 31.4}, "r²SCAN-D4 against ωB97M-V": {"on_each_member's_sign": {"agree": 2, "disagree": 1}, "on_each_pair's_order": {"agree": 2, "disagree": 0, "too_close_to_tell": 1}, "mean_difference": -2.43, "mean_absolute_difference_as_percent_of_the_mean_size": 53.7, "mean_absolute_difference_in_changes_between_members_as_percent_of_their_mean_size": 17.6}}}, {"quantity": "log₁₀ K of exchange, with no outer waters", "methods_and_checks": ["Single points in def2-TZVPD and SMD water, with any CCSD(T) in a local approximation (DLPNO) and near its basis limit, on B3LYP-D4's structures and vibrations of the lowest forms that a learned potential proposed, at 25 °C. Each species' form was chosen by ωB97M-V, allowing for outer waters, and so needn't be its lowest without them, or in another method. We found too few measured constants of this sort to check it. As a rough guide, this is the check of our binding constants. Against 553 binding constants that were measured, or follow from measured constants, ωB97M-V's values with no outer waters were 9.3 powers of ten off on average (185% of their mean size), with a mean error of +9.3."], "members": [{"member": "q = +2", "note": "[Hf(HPO₄)(H₂O)₆]²⁺ + H₃PO₄ ⇌ [Hf(H₂PO₄)₂(H₂O)₆]²⁺.", "ωB97M-V": 6.8, "PBE0-D3(BJ)": 7.5, "r²SCAN-D4": 7.1, "LC-ωPBE-D3(BJ)": 7.3}, {"member": "q = 0", "note": "[Hf(HPO₄)(OH)₂(H₂O)₃] + H₃PO₄ ⇌ [Hf(HPO₄)(H₂PO₄)(OH)(H₂O)₃] + H₂O.", "ωB97M-V": 10.0, "PBE0-D3(BJ)": 10.5, "r²SCAN-D4": 9.8, "LC-ωPBE-D3(BJ)": 10.9}, {"member": "q = −2", "note": "[Hf(HPO₄)(OH)₄(H₂O)]²⁻ + H₃PO₄ ⇌ [Hf(HPO₄)(H₂PO₄)(OH)₃(H₂O)]²⁻ + H₂O.", "ωB97M-V": 14.2, "PBE0-D3(BJ)": 14.8, "r²SCAN-D4": 14.4, "LC-ωPBE-D3(BJ)": 15.1}], "agreement": {"margin": 0.5, "all methods": {"on_each_member's_sign": {"agree": 3, "disagree": 0}, "on_each_pair's_order": {"agree": 3, "disagree": 0}}, "PBE0-D3(BJ) against ωB97M-V": {"on_each_member's_sign": {"agree": 3, "disagree": 0}, "on_each_pair's_order": {"agree": 3, "disagree": 0}, "mean_difference": 0.6, "mean_absolute_difference_as_percent_of_the_mean_size": 5.8, "mean_absolute_difference_in_changes_between_members_as_percent_of_their_mean_size": 2.7}, "r²SCAN-D4 against ωB97M-V": {"on_each_member's_sign": {"agree": 3, "disagree": 0}, "on_each_pair's_order": {"agree": 3, "disagree": 0}, "mean_difference": 0.1, "mean_absolute_difference_as_percent_of_the_mean_size": 2.3, "mean_absolute_difference_in_changes_between_members_as_percent_of_their_mean_size": 6.8}, "LC-ωPBE-D3(BJ) against ωB97M-V": {"on_each_member's_sign": {"agree": 3, "disagree": 0}, "on_each_pair's_order": {"agree": 3, "disagree": 0}, "mean_difference": 0.767, "mean_absolute_difference_as_percent_of_the_mean_size": 7.4, "mean_absolute_difference_in_changes_between_members_as_percent_of_their_mean_size": 5.4}}}, {"quantity": "the product's shortest bond from the centre to that ligand, in Å", "methods_and_checks": ["B3LYP-D4 in C-PCM water, with no outer waters. Each species' form was chosen by ωB97M-V, allowing for outer waters, and so needn't be its lowest without them, or in another method."], "members": [{"member": "q = +2", "note": "In [Hf(H₂PO₄)₂(H₂O)₆]²⁺.", "B3LYP-D4": 2.063}, {"member": "q = 0", "note": "In [Hf(HPO₄)(H₂PO₄)(OH)(H₂O)₃].", "B3LYP-D4": 2.131}, {"member": "q = −2", "note": "In [Hf(HPO₄)(H₂PO₄)(OH)₃(H₂O)]²⁻.", "B3LYP-D4": 2.11}]}]}